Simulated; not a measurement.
{"formula": "SrPdPtGa5", "space_group": "Imm2", "property": "optical response and colour of a metal", "method": {"name": "r²SCAN", "program": "dft", "known_error": "In our tests on 21 metals, its reflectance near 633 nm missed the measured one by 4 percentage points in the median, but by 19 to 28 in copper, TiN and AuAl₂, and in an earlier test by 38 in VN."}, "notes": ["The spectrum is that of independent particles, without local fields or spin–orbit coupling. The free electrons' damping isn't calculated, but taken as 0.1 eV. The transitions between bands are smeared by 0.1 eV, and their lifetimes, which would smooth peaks and dips, are left out.", "A reflectance is a flat surface's at normal incidence, and the colour is that of its mirror reflection in daylight. They and ε are means over polarisations. The film is free-standing and has that mean ε, and the sunlight is AM1.5G. The sphere is far smaller than the wavelength, and a value for a range is a mean over photon energy.", "The lowest plasmon is taken as the first energy at which ε₁ rises through zero with an ε₂ under 2, or under 5 if that zero is sharp. The strongest peak of energy loss can lie far higher. Over 8 eV ε₁ often grazes zero, so the plasmon can be many eV wide, and another zero could have counted. Its energy hasn't been tested against measurement."], "values": {"unscreened_plasma_energy_of_free_electrons_eV": 5.04, "least_unscreened_plasma_energy_over_polarisations_eV": 4.33, "polarisation_of_plasmon_and_onset": "along a", "lowest_plasmon_eV": 13.77, "interband_onset_eV": null, "reflectance_percent": {"450 nm": 61, "550 nm": 66, "633 nm": 67, "650 nm": 69}, "permittivity_at_633_nm": {"ε1": -12, "ε2": 22}, "interband_ε2": {"0.5 eV": 39, "0.75 eV": 45, "1 eV": 39, "1.25 eV": 37, "1.5 eV": 36, "2 eV": 21, "3 eV": 9.1, "5 eV": 6.9}, "plasmonic_quality_−ε1/ε2_at_633_nm": 0.55, "colour_CIELAB": {"L*": 85, "a*": -1, "b*": 4, "C*": 4}, "sunlight_absorbed_by_an_opaque_piece_percent": 34, "daylight_through_a_10_nm_film_percent": 22, "width_of_hyperbolic_range_eV": 0.0, "absorption_of_a_small_sphere_in_water_um2_per_um3": {"400 to 700 nm": 18, "700 to 1350 nm": 3.8}, "mean_interband_ε2_from_800_to_2500_nm": 40}, "structure": {"cell": {"a": 4.124, "b": 7.238, "c": 10.099}, "sites": [["Sr", "2a", 0, 0, 0], ["Pd", "2b", 0, 0.5, 0.2374], ["Pt", "2b", 0, 0.5, 0.7616], ["Ga", "2b", 0, 0.5, 0.001], ["Ga", "4d", 0, 0.1919, 0.6451], ["Ga", "4d", 0, 0.1925, 0.3501]], "relaxed_in": "r²SCAN", "starting_structure": "a calculated one from the Open Quantum Materials Database"}, "ground_state": {"method": "r²SCAN", "program": "dft", "energy_above_hull_meV_per_atom": 41, "magnetic_order": "none"}, "notes_on_the_results": {"notes": ["The free electrons' plasma energy is 5.04 eV (5.6 along a, 4.3 along b and 5.1 along c). The plasmon is given for light polarised along a, where the crystal conducts best. That polarisation's ε₁ first rises through zero at 1.26 eV, but with an ε₂ of 36 that is too damped to count as a plasmon. The lowest zero that is sharp, or has little loss, is the plasmon at 13.77 eV.", "Up to 8 eV, the mean ε₂ of the transitions between bands has a local peak of 46 at 0.7 eV. For light polarised along a, the ε₂ of the transitions between bands is already over 1 at 0.3 eV, the lowest energy that is looked at, so no onset is given. A clear window, in which it stays under 1 just above the plasmon, is looked for only where the plasmon lies under 5 eV.", "At 633 nm, depending on the polarisation, it reflects 68% along a, 66% along b and 69% along c, a contrast of 4 points by the unrounded values.", "The absorption of a small sphere of it in water has no strong, clear peak between 0.5 and 5 eV, but rises to 75 μm² per μm³ by 5 eV. The sphere's plasmon needs ε₁ near −3.5 and a small ε₂.", "From 0.58 eV to 0.69 eV, ε₁ is negative for one polarisation and positive for another, and that is the widest of several such stretches. But to count as hyperbolic it has to be larger in size than ε₂ in both, and no such range is 0.05 eV wide. Within that stretch it comes nearest at 0.62 eV, where ε is −43 + 46i along a, 2.9 + 65i along b and −32 + 53i along c."]}, "run_times": {"this_property": ["r²SCAN single point with independent-particle optics (8 atoms, 432 k-points, 216-point k-mesh for the optics, 117 bands, k·p interpolation between the k-points): 2.2 min on 4 vCPUs (AMD EPYC)."]}}